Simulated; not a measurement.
{"material": "amorphous SiO₂/largely crystalline HfO₂ with an oxide layer of 50% Ga and 50% In", "family": "dipole layers between amorphous silica and largely crystalline hafnia", "design": {"dopant": "Ga", "codopant": "In", "share": 50}, "added_cations_1e14_per_cm2": {"Ga": 3.63, "In": 3.63}, "method": "Learned potentials made this structure. NEP89 quenched the two films, and PET-MAD relaxed them, and then, with every mass set to 25 u, melted the middle of the stack at 5000 K, held it at 3200 K for 4.5 ps, cooled it to 1400 K in 9 ps and then to 100 K, and relaxed it. r²SCAN at 500 eV (PAW, Γ point, dipole correction) then relaxed it for up to 12 steps, towards 0.12 eV/Å. Atoms tagged 0 stayed where the potentials put them, and those tagged 2 moved as one body. The undoped stacks' and crystalline oxides' values were calculated beforehand in the DFT code, with the same PAW files. A threshold shift is the vacuum step of a blank, which is the same stack with a layer of HfO₂, less this stack's.", "check_against_measurements": "This method missed its check: for six elements, differences between mean shifts were 0.32 V off, where 0.25 was allowed and predicting no change gives 0.44. That supports a large change's direction, and not its size. The other quantities are unchecked. No measured shift was compared for Ga. No measured shift was compared for In.", "limits": "There is no silicon channel, gate metal or fixed charge, and the layer was put at the interface by hand. The potentials have no explicit long-range electrostatics. PET-MAD's energies favour large dipoles more than r²SCAN's do, so it probably exaggerates differences between layers. The slab's free faces can set its gap. The melt's height is fixed by an assumed volume for each oxide, which the added thickness mostly repeats.", "note": "This is one small glass. Its step scatters from glass to glass by 0.6 to 1.2 V, depending on the layer, so only the mean of many is a prediction. A state's shares are as the DFT code divides it among the atoms, and another division would give other shares.", "zero_of_the_shifts": "The blank only adds HfO₂ to HfO₂, which should shift nothing, yet its vacuum step lies 0.26 ± 0.05 V from that of the stack with no layer, for an unknown cause. So the zero of these shifts is unsure by about that much, and those from the blank were mostly more negative than the measured ones. This layer's mean shift is negative from the blank and positive from the stack with no layer, so the calculation doesn't show which way it moves a threshold.", "threshold_shift_of_all_cells_V": {"mean": -0.091, "standard_error": 0.069, "cells": 128, "mean_from_the_stack_with_no_layer": 0.173}, "r2SCAN": {"vacuum_step_hafnia_less_silica_eV": -2.245, "slab_gap_eV": 3.301, "highest_filled_state_shares": {"O": 0.94, "Si": 0.03, "Hf": 0.03, "Ga": 0.0, "In": 0.0}, "lowest_empty_state_shares": {"O": 0.53, "Si": 0.02, "Hf": 0.23, "Ga": 0.05, "In": 0.17}, "threshold_shift_V": 1.155, "largest_force_left_eV_per_angstrom": 0.175, "dopants": {"Ga": {"effective_coordination_number": 4.0, "oxygen_bond_angstrom": 1.865, "share_of_its_oxygens_on_Si": 0.07, "share_of_its_oxygens_on_Hf": 0.79}, "In": {"effective_coordination_number": 4.44, "oxygen_bond_angstrom": 2.108, "share_of_its_oxygens_on_Si": 0.35, "share_of_its_oxygens_on_Hf": 0.65}}, "Si_O_Si_bridges": 44, "oxygens_on_one_Si": 8, "O_O_bonds": 0}, "structure_from_the_learned_potentials": {"cell_angstrom": [10.5, 10.5, 29.0], "elements": "O O O Si O O Si Si O O O O O O Si O O Si Si O O O Si O O Si Si Si Si O O O Si Si O O O O O O O O O Si O Si O O O O O O Si Si Si O Si O Si O Si O O Si O Si Si O O O O O O O Hf Hf O O O Hf O O O Hf O Hf Hf O O O O Hf O Hf O O Hf O Hf O Hf O O Hf O Hf O O O O O O Hf O O O O Hf Hf Hf O O O O O Hf O Hf O O O Hf Hf Hf O O Hf O Hf O O O O O O O O Ga O O Ga O In O In In O O Ga O O Ga O In", "tags": "01010100010011000111100111110000001010000111001100110011100000001111001121211112211112222111111121111222212212222111221122211112121121122122112111111111111111111111", "positions_angstrom": [[1.491, 1.993, 9.043], [2.115, 4.124, 10.589], [9.067, 2.102, 5.537], [6.16, 9.576, 11.156], [9.126, 8.83, 7.695], [2.776, 5.792, 12.532], [10.117, 4.784, 8.419], [3.852, 3.66, 6.706], [1.049, 8.034, 7.761], [5.197, 8.605, 10.296], [8.272, 7.332, 5.694], [5.706, 0.946, 8.264], [7.414, 2.093, 10.053], [0.286, 10.261, 8.724], [5.2, 6.271, 7.321], [8.322, 10.027, 5.499], [3.523, 3.583, 8.266], [0.645, 0.836, 9.836], [1.767, 4.557, 12.128], [0.253, 5.232, 12.296], [9.611, 9.284, 12.481], [2.605, 4.09, 5.794], [10.39, 8.672, 8.697], [1.197, 10.353, 11.067], [8.405, 6.117, 11.517], [8.509, 1.99, 11.243], [9.134, 0.064, 13.466], [9.43, 4.931, 11.42], [1.323, 4.971, 6.168], [8.034, 4.657, 5.891], [4.728, 7.453, 6.315], [4.507, 6.543, 8.768], [7.152, 0.854, 9.015], [3.943, 8.838, 6.611], [2.84, 7.562, 10.473], [4.949, 4.838, 6.616], [9.986, 4.668, 9.958], [9.481, 3.463, 7.715], [6.614, 1.457, 5.818], [8.233, 0.871, 7.796], [0.058, 4.29, 5.429], [7.265, 10.049, 10.008], [4.248, 6.959, 15.681], [4.022, 7.936, 9.438], [1.112, 4.947, 7.796], [1.286, 8.006, 6.149], [9.883, 1.548, 10.535], [3.815, 2.213, 10.632], [4.82, 10.1, 6.184], [6.773, 6.34, 7.582], [8.868, 3.449, 11.921], [10.316, 8.171, 10.221], [9.26, 3.594, 6.098], [5.319, 1.043, 6.674], [2.774, 2.972, 9.616], [10.45, 4.165, 15.702], [4.734, 1.866, 11.99], [9.29, 6.03, 7.779], [9.034, 8.709, 6.07], [0.013, 8.662, 5.421], [8.076, 6.075, 6.698], [2.578, 8.879, 5.76], [1.52, 6.485, 5.671], [8.101, 0.973, 6.173], [6.732, 8.716, 12.464], [2.75, 7.38, 12.097], [0.418, 8.994, 11.524], [1.281, 7.998, 12.433], [3.565, 8.89, 8.19], [4.25, 2.17, 6.278], [5.412, 0.416, 11.635], [8.17, 0.982, 12.486], [6.813, 5.562, 22.873], [2.631, 8.913, 18.245], [4.101, 5.799, 22.973], [4.344, 9.114, 19.328], [10.098, 3.849, 18.897], [5.438, 0.446, 19.613], [3.842, 8.216, 12.88], [4.217, 1.897, 23.012], [8.125, 0.448, 23.015], [8.538, 9.702, 14.706], [2.489, 0.874, 19.363], [9.231, 9.04, 19.22], [6.691, 8.024, 15.79], [6.882, 7.49, 22.186], [1.318, 3.755, 21.404], [5.179, 7.512, 23.406], [10.398, 3.68, 22.992], [5.191, 3.724, 19.622], [2.622, 0.53, 16.14], [1.016, 3.955, 17.372], [8.024, 5.034, 17.342], [3.997, 4.958, 15.988], [8.193, 1.46, 20.637], [5.21, 4.923, 17.522], [9.475, 9.27, 22.808], [0.007, 7.496, 19.735], [3.929, 5.376, 19.226], [0.025, 0.02, 19.398], [4.093, 2.048, 19.374], [7.941, 8.248, 23.579], [8.228, 6.372, 21.042], [9.091, 5.299, 22.567], [5.608, 2.146, 21.579], [1.46, 0.121, 17.65], [2.631, 2.306, 21.931], [4.811, 5.586, 21.158], [8.088, 10.031, 17.742], [2.246, 5.212, 22.41], [2.895, 0.188, 23.172], [8.4, 9.203, 21.098], [6.303, 4.068, 21.424], [2.574, 3.77, 19.578], [3.168, 9.515, 20.927], [5.736, 0.878, 15.487], [10.174, 6.959, 23.052], [4.09, 9.126, 22.642], [3.945, 1.776, 15.298], [8.624, 8.455, 16.282], [4.548, 3.847, 23.487], [5.409, 0.207, 23.133], [7.936, 3.486, 22.471], [7.532, 4.387, 19.811], [7.464, 2.246, 17.886], [9.101, 5.679, 19.131], [2.449, 6.68, 19.96], [9.302, 1.991, 22.349], [5.167, 9.462, 17.521], [0.123, 0.542, 22.96], [4.955, 7.227, 18.789], [6.308, 0.649, 17.303], [6.745, 0.306, 21.507], [1.397, 7.281, 18.242], [0.106, 5.881, 17.634], [2.794, 7.54, 22.868], [1.604, 0.41, 21.439], [2.628, 5.658, 17.559], [1.21, 7.017, 21.661], [5.715, 8.961, 21.239], [0.288, 2.054, 20.918], [10.48, 5.293, 20.996], [0.752, 8.986, 21.775], [0.133, 8.86, 17.291], [1.658, 3.366, 13.184], [5.085, 3.729, 14.915], [0.498, 1.91, 17.469], [6.744, 3.932, 18.147], [8.386, 7.479, 18.168], [4.645, 1.963, 17.547], [8.804, 5.09, 15.689], [5.853, 3.028, 12.279], [8.227, 7.316, 13.108], [3.872, 1.623, 13.344], [5.392, 7.674, 13.981], [10.256, 3.043, 13.953], [10.284, 1.028, 14.0], [9.072, 6.856, 15.035], [5.364, 7.684, 16.999], [2.7, 3.424, 16.173], [6.526, 5.985, 13.652], [6.461, 4.09, 13.65], [8.181, 3.898, 14.412], [9.38, 1.902, 18.92]]}, "structure_after_r2SCAN": {"cell_angstrom": [10.5, 10.5, 29.0], "elements": "O O O Si O O Si Si O O O O O O Si O O Si Si O O O Si O O Si Si Si Si O O O Si Si O O O O O O O O O Si O Si O O O O O O Si Si Si O Si O Si O Si O O Si O Si Si O O O O O O O Hf Hf O O O Hf O O O Hf O Hf Hf O O O O Hf O Hf O O Hf O Hf O Hf O O Hf O Hf O O O O O O Hf O O O O Hf Hf Hf O O O O O Hf O Hf O O O Hf Hf Hf O O Hf O Hf O O O O O O O O Ga O O Ga O In O In In O O Ga O O Ga O In", "tags": "01010100010011000111100111110000001010000111001100110011100000001111001121211112211112222111111121111222212212222111221122211112121121122122112111111111111111111111", "positions_angstrom": [[1.491, 1.993, 9.043], [2.21, 3.988, 10.759], [9.067, 2.102, 5.537], [6.105, 9.635, 11.066], [9.126, 8.83, 7.695], [2.709, 5.895, 12.566], [10.117, 4.784, 8.419], [3.852, 3.66, 6.706], [1.049, 8.034, 7.761], [5.141, 8.618, 10.275], [8.272, 7.332, 5.694], [5.706, 0.946, 8.264], [7.358, 2.148, 9.967], [0.292, 10.268, 8.712], [5.2, 6.271, 7.321], [8.322, 10.027, 5.499], [3.523, 3.583, 8.266], [0.604, 0.864, 9.814], [1.891, 4.502, 12.265], [0.26, 4.893, 12.417], [9.551, 9.456, 12.501], [2.605, 4.09, 5.794], [10.39, 8.672, 8.697], [1.135, 10.412, 11.077], [8.64, 6.23, 11.406], [8.456, 2.097, 11.142], [9.054, 0.321, 13.344], [9.487, 4.91, 11.386], [1.323, 4.971, 6.168], [8.034, 4.657, 5.891], [4.728, 7.453, 6.315], [4.507, 6.543, 8.768], [7.152, 0.854, 9.015], [3.943, 8.838, 6.611], [2.744, 7.525, 10.392], [4.949, 4.838, 6.616], [10.16, 4.69, 9.969], [9.481, 3.463, 7.715], [6.614, 1.457, 5.818], [8.233, 0.871, 7.796], [0.058, 4.29, 5.429], [7.265, 10.042, 9.971], [3.893, 7.399, 15.39], [3.978, 7.922, 9.421], [1.112, 4.947, 7.796], [1.286, 8.006, 6.149], [9.842, 1.63, 10.466], [3.882, 2.116, 10.416], [4.82, 10.1, 6.184], [6.773, 6.34, 7.582], [8.693, 3.557, 11.8], [10.236, 8.249, 10.232], [9.26, 3.594, 6.098], [5.319, 1.043, 6.674], [2.782, 2.939, 9.586], [10.179, 4.741, 15.485], [4.664, 1.889, 11.85], [9.29, 6.03, 7.779], [9.034, 8.709, 6.07], [0.013, 8.662, 5.421], [8.076, 6.075, 6.698], [2.578, 8.879, 5.76], [1.52, 6.485, 5.671], [8.101, 0.973, 6.173], [6.677, 8.842, 12.385], [2.621, 7.455, 12.015], [0.317, 9.082, 11.531], [1.135, 7.998, 12.384], [3.565, 8.89, 8.19], [4.25, 2.17, 6.278], [5.41, 0.471, 11.57], [8.042, 1.101, 12.345], [6.235, 6.146, 22.545], [2.135, 9.497, 17.922], [3.523, 6.383, 22.645], [3.834, 9.665, 19.009], [9.501, 4.339, 18.642], [4.911, 0.99, 19.308], [3.682, 8.407, 12.684], [3.64, 2.48, 22.684], [7.547, 1.031, 22.687], [8.354, 10.205, 14.64], [1.959, 1.497, 18.974], [8.722, 9.61, 18.95], [6.314, 8.463, 15.563], [6.305, 8.073, 21.858], [0.741, 4.339, 21.076], [4.602, 8.096, 23.078], [9.821, 4.263, 22.664], [4.522, 4.276, 19.353], [2.104, 1.078, 15.803], [0.599, 4.494, 17.314], [7.555, 5.572, 17.022], [3.479, 5.412, 15.666], [7.627, 2.034, 20.31], [4.707, 5.419, 17.207], [8.898, 9.853, 22.48], [-0.491, 8.079, 19.454], [3.396, 5.959, 18.893], [-0.461, 0.58, 19.109], [3.629, 2.548, 18.97], [7.364, 8.831, 23.251], [7.65, 6.956, 20.714], [8.513, 5.883, 22.239], [5.03, 2.73, 21.251], [0.953, 0.677, 17.312], [2.054, 2.89, 21.603], [4.234, 6.17, 20.83], [7.638, 10.572, 17.465], [1.669, 5.796, 22.082], [2.318, 0.772, 22.844], [7.822, 9.787, 20.77], [5.725, 4.652, 21.097], [1.876, 4.43, 19.185], [2.618, 10.136, 20.585], [5.304, 1.394, 15.099], [9.596, 7.543, 22.724], [3.513, 9.71, 22.314], [3.444, 2.265, 14.897], [8.255, 8.83, 16.05], [3.97, 4.43, 23.159], [4.831, 0.791, 22.805], [7.358, 4.07, 22.143], [6.898, 4.979, 19.458], [6.93, 2.789, 17.539], [8.558, 6.221, 18.862], [1.954, 7.294, 19.664], [8.725, 2.575, 22.021], [4.713, 9.982, 17.21], [-0.454, 1.125, 22.632], [4.464, 7.766, 18.493], [5.862, 1.152, 16.887], [6.167, 0.89, 21.179], [0.909, 7.852, 17.953], [-0.366, 6.382, 17.463], [2.216, 8.123, 22.54], [1.027, 0.994, 21.111], [2.169, 6.32, 17.215], [0.633, 7.6, 21.333], [5.138, 9.544, 20.911], [-0.278, 2.628, 20.609], [9.896, 5.875, 20.667], [0.175, 9.569, 21.447], [-0.345, 9.366, 17.013], [1.934, 3.539, 13.565], [4.609, 4.164, 14.631], [-0.062, 2.449, 17.11], [6.247, 4.48, 17.761], [7.885, 8.012, 17.947], [4.216, 2.422, 17.168], [8.448, 5.442, 15.446], [5.676, 3.123, 12.192], [8.055, 7.389, 12.878], [3.61, 1.656, 13.038], [5.237, 7.902, 13.786], [10.269, 3.287, 14.084], [10.247, 1.327, 13.722], [8.734, 7.232, 14.845], [4.907, 8.2, 16.713], [2.266, 3.918, 16.171], [6.311, 6.175, 13.354], [6.169, 4.281, 13.517], [7.859, 4.123, 14.313], [8.808, 2.393, 18.558]]}, "run_times": ["melt and quench of 2 cells with the learned potential PET-MAD, 64 runs (164 atoms): 2,065 to 4,685 s each on 4 vCPUs (AMD EPYC, Intel Xeon).", "r²SCAN relaxation, 128 runs (164 atoms): 97 to 764 s each on 16 vCPUs (AMD EPYC, Intel Xeon).", "HSE06 single point, 4 runs (164 atoms): 404 to 773 s each on 16 vCPUs (AMD EPYC, Intel Xeon)."]}